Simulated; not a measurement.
{"material": "amorphous Al₄₅Ti₃₀Hf₂₅ oxide", "nominal_atomic_percent": {"Al": 16.22, "Hf": 9.01, "O": 63.96, "Ti": 10.81}, "how_its_cells_were_made": "The learned potential PET-MAD-S 1.6 cooled 6 melts of about 99 atoms (starting temperature 3900 to 4400 K) at 85 to 98 K/ps, with its pressure corrected to DFT's, to 45% of their starting temperature, and then to 300 K in a few ps. VASP, in r²SCAN+rVV10 without spin, then relaxed each glass's atoms and volume at 0 K. Springs kept the hot anions from pairing. So fast a quench leaves more disorder than a real glass has, and the composition may really crystallise or unmix.", "cells": 6, "density": {"method": "The volume that VASP's r²SCAN+rVV10 gave after the learned potential's quench.", "known_error": "It was 4% from the measured density (root mean square) in 45 oxide glasses and dense films.", "g_per_cm3": 5.24}, "thermal_conductivity": {"method": "Calculated by the harmonic theory of Allen and Feldman, in r²SCAN+rVV10 without spin, by our plane-wave PAW DFT code. That relaxed each cell's atoms again at its volume, to 0.003 eV/Å, and found its force constants by perturbation theory, at 500 eV and Γ. They were interpolated to 4×4×4 wavevectors, with the long-ranged forces of the Born charges. A mode's diffusivity sums its couplings to the others by the heat flux, and we gave that sum's delta function a Gaussian's standard deviation of 1.3 to 1.4 meV, which is four spacings of the lower half of the modes. The modes have Bose–Einstein statistics, and the structure is frozen at every temperature. Anharmonicity, the long free paths of sound waves, any electrons' heat and a film's interfaces are left out.", "known_error": "It usually reads low, and it failed its check on films. For about 55 bulk oxide glasses at room temperature, it gave a median 0.8 of the measured value, and 0.65 to 1.1 for eight in ten. About a quarter of those were measured as diffusivities, which we multiplied by our own heat capacities. For 19 oxide and nitride films the median was 0.8 too, but that range was 0.5 to 1.6, and it predicted the changes between one laboratory's films no better than assuming none. In–Zn and In–Ga–Zn oxides read 0.45 to 0.75, and no oxide of Hf or Zr could be checked. Other temperatures are nearly unchecked, and the cold values can be much lower still, as Si₃N₄'s was at 100 K.", "numerical_tests": "In tests on three to fourteen oxide cells each, other k-points, a higher cutoff or HSE06 moved the value at 300 K by under 2%. Twice the atoms moved Al₂O₃'s by 2%, and SiO₂'s by −1 ± 8%. VASP's force constants, with our own sum, agreed within 3% in two cells.", "at_300_k_w_per_m_k": 1.01, "its_standard_error_over_the_cells": 0.02, "by_cell_at_300_k_w_per_m_k": {"1": 0.997, "2": 0.992, "3": 1.1, "4": 1.02, "5": 0.982, "6": 0.994}, "thermal_diffusivity_at_300_k_mm2_per_s": 0.4, "by_temperature_w_per_m_k": {"100 K": 0.404, "150 K": 0.621, "200 K": 0.791, "250 K": 0.919, "300 K": 1.01, "400 K": 1.14, "500 K": 1.21, "600 K": 1.25}}, "minimum_thermal_conductivity": {"method": "Cahill and Pohl's formula, for comparison, with the speeds of sound from Voigt's averages of VASP's r²SCAN+rVV10 elastic constants. For those a learned potential proposed how the ions follow a strain.", "known_error": "For about 75 oxides and nitrides, the value at 300 K was a median 1.0 times the measured one, and 0.7 to 1.6 for eight in ten. Such cells' Young's moduli average about a fifth under the measured ones, so the speeds are probably a tenth low.", "longitudinal_and_transverse_speeds_km_per_s": [6.09, 3.26], "at_300_k_w_per_m_k": 1.2, "at_high_temperature_w_per_m_k": 1.4}, "thermodynamics": {"method": "Our harmonic sums over the same r²SCAN+rVV10 modes of our DFT code, at constant volume.", "known_error": "They weren't checked against measurements. They leave out anharmonicity, expansion, the glass transition and the configurational entropy.", "heat_capacity_j_per_g_k": {"100 K": 0.166, "150 K": 0.272, "200 K": 0.361, "250 K": 0.431, "300 K": 0.484, "400 K": 0.555, "500 K": 0.597, "600 K": 0.623}, "vibrational_entropy_at_300_k_j_per_k_and_mole_of_atoms": 16.2, "zero_point_energy_mev_per_atom": 79.9}, "vibrations": {"method": "Our sums over the same harmonic r²SCAN+rVV10 modes and Allen–Feldman diffusivities of our DFT code, with the cells pooled. A participation ratio is 1 where all atoms share a mode's energy equally.", "known_error": "They weren't checked against measurements. In four cells of various glasses, VASP's wavenumbers agreed within about 5 cm⁻¹ (root mean square). So small a cell describes the lowest band poorly, and overstates a localised mode's participation ratio.", "columns": ["per cent of the modes", "their mean diffusivity in mm²/s", "per cent of the conductivity at 300 K", "their mean participation ratio at Γ", "per cent of the infrared intensity at Γ, by the Born charges of every cell"], "by_wavenumber_per_cm": {"0 to 50": [0.7, 1.403, 3.5, null, 0.0], "50 to 100": [4.7, 0.518, 8.7, 0.15, 0.4], "100 to 150": [6.5, 0.423, 9.6, 0.25, 1.0], "150 to 200": [7.0, 0.431, 10.3, 0.4, 2.2], "200 to 250": [7.6, 0.434, 10.8, 0.45, 4.1], "250 to 300": [7.9, 0.42, 10.3, 0.45, 5.7], "300 to 350": [7.5, 0.413, 9.1, 0.45, 6.7], "350 to 400": [7.2, 0.395, 7.9, 0.45, 8.0], "400 to 450": [7.0, 0.364, 6.5, 0.44, 8.6], "450 to 500": [6.9, 0.354, 5.8, 0.39, 10.0], "500 to 550": [6.6, 0.328, 4.7, 0.38, 10.9], "550 to 600": [5.5, 0.303, 3.3, 0.36, 9.7], "600 to 650": [4.7, 0.3, 2.5, 0.34, 7.8], "650 to 700": [4.4, 0.299, 2.1, 0.29, 7.9], "700 to 750": [3.9, 0.286, 1.6, 0.28, 3.6], "750 to 800": [3.7, 0.285, 1.3, 0.25, 4.6], "800 to 850": [3.3, 0.267, 1.0, 0.2, 2.9], "850 to 900": [2.6, 0.238, 0.6, 0.15, 3.0], "900 to 950": [1.6, 0.257, 0.4, 0.09, 1.9], "950 to 1000": [0.5, 0.16, 0.1, 0.05, 0.9], "1000 to 1050": [0.1, 0.048, 0.0, 0.02, 0.0]}}, "dielectric_response": {"method": "Perturbation theory in r²SCAN+rVV10 by our DFT code, on a shifted 2×2×2 mesh, with the ions' part from the harmonic modes at Γ. One soft mode can dominate that part in a cell, so these are medians over every cell.", "known_error": "These weren't themselves checked against measurements. In 356 oxide cells both constants were a median 2% above those of a method in VASP, whose static constant erred by about 25% against measured oxides. That one was 1.6 to 1.8 times too high for five of nine films with much La or Zr, and only 0.4 to 0.6 of the four highest measured constants, those of Nb₂O₅, SrTa₂O₆, LaLuO₃ and a bismuth borate.", "electronic_dielectric_constant": 3.99, "static_dielectric_constant": 15.2, "mean_born_charges_e": {"Al": 3.04, "Hf": 4.93, "O": -2.24, "Ti": 4.54}}, "run_times": ["r²SCAN+rVV10 relaxation, perturbation theory with a field and Allen–Feldman sums in our DFT code, 6 runs (97 to 100 atoms): 387 to 583 s each on 16 vCPUs (AMD EPYC)."]}